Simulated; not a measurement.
{"material": "amorphous SiO₂/largely crystalline HfO₂ with an oxide layer of Pm", "family": "dipole layers between amorphous silica and largely crystalline hafnia", "design": {"dopant": "Pm", "codopant": null, "share": 50}, "added_cations_1e14_per_cm2": {"Pm": 7.26}, "method": "Learned potentials made this structure. NEP89 quenched the two films, and PET-MAD relaxed them, and then, with every mass set to 25 u, melted the middle of the stack at 5000 K, held it at 3200 K for 4.5 ps, cooled it to 1400 K in 9 ps and then to 100 K, and relaxed it. r²SCAN in our DFT code at 500 eV (PAW, Γ point, dipole correction) then relaxed it for up to 12 steps, towards 0.12 eV/Å. Atoms tagged 0 stayed where the potentials put them, and those tagged 2 moved as one body. The undoped stacks' and crystalline oxides' values were calculated beforehand in our DFT code, with the same PAW files. A threshold shift is the vacuum step of a blank, which is the same stack with a layer of HfO₂, less this stack's. The learned potential is poor for open 4f shells, so it melted La in place of Pm, and only the DFT relaxation tells the two apart. There Pm is trivalent, with its 4f electrons held in the core, so their levels are left out of the gap.", "check_against_measurements": "This method missed its check: for six elements, differences between mean shifts were 0.32 V off, where 0.25 was allowed and predicting no change gives 0.44. That supports a large change's direction, and not its size. The other quantities are unchecked. No measured shift was compared for Pm.", "limits": "There is no silicon channel, gate metal or fixed charge, and the layer was put at the interface by hand. The potentials have no explicit long-range electrostatics. PET-MAD's energies favour large dipoles more than r²SCAN's do, so it probably exaggerates differences between layers. The slab's free faces can set its gap. The melt's height is fixed by an assumed volume for each oxide, which the added thickness mostly repeats.", "note": "This is one small glass. Its step scatters from glass to glass by 0.6 to 1.2 V, depending on the layer, so only the mean of many is a prediction. A state's shares are as our DFT code divides it among the atoms, and another division would give other shares.", "caution": "Some of these results are doubtful; see the notes after them.", "zero_of_the_shifts": "The blank only adds HfO₂ to HfO₂, which should shift nothing, yet its vacuum step lies 0.26 ± 0.05 V from that of the stack with no layer, for an unknown cause. So the zero of these shifts is unsure by about that much, and those from the blank were mostly more negative than the measured ones.", "threshold_shift_of_all_cells_V": {"mean": -0.532, "standard_error": 0.08, "cells": 127, "mean_from_the_stack_with_no_layer": -0.267}, "r2SCAN": {"vacuum_step_hafnia_less_silica_eV": -0.038, "slab_gap_eV": 3.857, "highest_filled_state_shares": {"O": 0.96, "Si": 0.0, "Hf": 0.04, "Pm": 0.0}, "lowest_empty_state_shares": {"O": 0.64, "Si": 0.18, "Hf": 0.04, "Pm": 0.14}, "threshold_shift_V": -1.554, "largest_force_left_eV_per_angstrom": 0.297, "dopants": {"Pm": {"effective_coordination_number": 5.21, "oxygen_bond_angstrom": 2.365, "share_of_its_oxygens_on_Si": 0.53, "share_of_its_oxygens_on_Hf": 0.68}}, "Si_O_Si_bridges": 40, "oxygens_on_one_Si": 16, "O_O_bonds": 0}, "structure_from_the_learned_potentials": {"cell_angstrom": [10.5, 10.5, 29.0], "elements": "O O O Si O Si O Si O O O Si Si O Si O Si O O Si O O O Si Si O O O Si Si O Si O Si O Si O Si O Si O O Si O Si O O O O Si O O O O O O O O O O Si O Si O Si O O O O O Si O O O O O Hf O Hf Hf Hf Hf O O O O Hf O O Hf O O Hf O O Hf O O Hf O O O Hf O O O O Hf O Hf Hf O O O Hf O Hf O Hf O Hf O O Hf O O O O O O O O O O Hf Hf O Hf O Hf O O Hf O O O Pm O O O O O O O Pm Pm Pm O O Pm Pm Pm Pm O", "tags": "00010110010111000001011011011100011010101001101101001010110000110101000111112111221121212222221222112111212122122211121211122221211211212212211211111111111111111111", "positions_angstrom": [[5.747, 2.725, 7.459], [1.735, 3.892, 5.49], [0.318, 4.396, 7.637], [6.355, 2.972, 8.926], [6.294, 5.914, 7.319], [3.588, 3.682, 10.457], [0.454, 1.38, 13.695], [0.259, 4.372, 6.009], [9.318, 0.576, 5.229], [6.737, 7.79, 11.847], [5.131, 6.697, 5.223], [10.455, 8.282, 11.714], [1.025, 4.839, 9.146], [2.572, 0.037, 13.115], [8.843, 1.992, 5.889], [10.344, 5.91, 5.606], [7.461, 5.685, 8.421], [9.013, 8.357, 5.868], [1.593, 8.544, 7.593], [6.366, 9.138, 10.989], [6.5, 4.325, 5.268], [5.56, 8.829, 9.634], [1.109, 7.395, 12.432], [5.953, 2.95, 5.87], [1.506, 8.01, 9.131], [4.024, 4.614, 11.736], [3.918, 0.04, 8.455], [0.282, 4.409, 10.512], [7.756, 6.577, 11.401], [4.204, 8.933, 8.801], [9.634, 3.344, 5.399], [9.035, 6.769, 6.07], [1.346, 0.962, 8.261], [1.871, 0.844, 14.35], [5.123, 3.398, 9.873], [6.416, 5.857, 5.69], [0.515, 8.79, 10.2], [2.049, 9.017, 6.11], [8.386, 1.469, 11.982], [10.226, 0.905, 8.292], [7.323, 6.379, 9.854], [4.352, 7.884, 7.562], [3.193, 3.701, 6.218], [1.112, 6.478, 9.069], [3.932, 5.024, 13.35], [0.735, 9.336, 5.253], [2.971, 8.423, 9.737], [2.624, 4.408, 9.344], [9.304, 1.963, 7.458], [8.21, 0.881, 10.509], [8.743, 6.346, 7.643], [9.842, 10.011, 7.565], [2.88, 2.317, 10.916], [4.4, 3.028, 5.305], [5.483, 10.089, 11.934], [3.531, 5.275, 6.699], [2.067, 8.329, 20.203], [7.106, 1.732, 9.668], [7.236, 1.981, 5.554], [2.794, 10.474, 6.218], [9.833, 9.723, 5.965], [7.792, 6.409, 5.115], [5.716, 10.295, 13.571], [10.072, 9.644, 12.47], [3.943, 6.858, 6.326], [9.729, 0.98, 9.828], [7.516, 4.09, 8.738], [9.279, 7.157, 11.517], [2.828, 7.73, 5.512], [3.059, 2.506, 7.34], [2.815, 0.906, 7.57], [7.754, 9.835, 10.503], [9.58, 0.62, 19.288], [3.422, 9.002, 17.593], [4.362, 6.57, 13.597], [2.192, 3.006, 20.162], [0.49, 5.602, 23.454], [5.445, 1.346, 13.855], [8.969, 0.586, 13.951], [2.214, 0.075, 17.424], [2.241, 8.266, 22.35], [7.489, 5.603, 23.454], [0.827, 1.754, 17.272], [8.422, 2.6, 17.894], [7.49, 6.855, 21.871], [5.504, 6.748, 16.547], [9.239, 8.266, 22.353], [6.524, 0.764, 17.088], [7.487, 4.131, 22.067], [5.736, 3.015, 22.357], [0.488, 9.381, 22.067], [9.238, 4.455, 23.882], [7.49, 0.35, 23.46], [7.487, 1.604, 21.879], [10.039, 6.666, 17.993], [0.489, 0.349, 23.461], [5.744, 9.703, 23.882], [2.239, 4.452, 23.884], [9.892, 8.113, 16.555], [1.78, 0.586, 19.474], [7.492, 9.384, 22.063], [4.464, 10.379, 19.692], [7.392, 3.531, 19.356], [8.129, 8.867, 17.965], [5.734, 1.647, 23.833], [3.299, 4.389, 16.636], [2.237, 6.895, 23.822], [0.388, 2.349, 19.256], [5.739, 6.898, 23.824], [3.988, 5.602, 23.453], [8.336, 0.437, 17.516], [3.986, 4.129, 22.064], [9.237, 9.701, 23.885], [9.241, 1.645, 23.833], [1.588, 3.41, 16.301], [0.609, 9.254, 17.902], [3.903, 1.703, 19.748], [2.236, 1.642, 23.835], [4.653, 5.413, 17.597], [5.736, 4.457, 23.879], [3.978, 8.466, 19.388], [7.674, 5.517, 19.051], [5.64, 2.813, 20.147], [2.237, 3.012, 22.359], [0.489, 6.854, 21.869], [3.989, 6.855, 21.869], [2.242, 9.7, 23.88], [0.141, 4.227, 15.251], [9.241, 6.896, 23.826], [8.528, 6.868, 15.653], [3.567, 1.629, 17.722], [0.489, 1.602, 21.877], [0.64, 4.122, 18.104], [5.907, 8.005, 20.006], [9.237, 3.014, 22.358], [0.348, 9.665, 19.822], [3.986, 1.603, 21.877], [5.742, 8.266, 22.35], [9.239, 10.216, 15.825], [3.991, 0.35, 23.46], [3.994, 9.382, 22.066], [9.292, 3.266, 20.23], [7.741, 7.5, 19.413], [0.489, 4.129, 22.067], [0.811, 7.483, 15.408], [3.524, 6.36, 18.942], [1.37, 0.779, 11.352], [1.772, 10.183, 15.482], [9.4, 8.238, 20.278], [2.624, 2.09, 15.063], [7.294, 9.881, 13.813], [6.015, 3.943, 17.713], [8.075, 2.253, 14.469], [4.879, 9.217, 14.422], [1.212, 5.975, 19.546], [0.321, 5.156, 12.882], [5.153, 2.256, 16.073], [5.047, 4.105, 14.132], [7.679, 5.336, 12.406], [9.029, 4.852, 16.786], [6.424, 7.386, 14.626], [6.706, 3.108, 12.818], [2.627, 8.139, 14.261], [2.354, 4.891, 13.715]]}, "structure_after_r2SCAN": {"cell_angstrom": [10.5, 10.5, 29.0], "elements": "O O O Si O Si O Si O O O Si Si O Si O Si O O Si O O O Si Si O O O Si Si O Si O Si O Si O Si O Si O O Si O Si O O O O Si O O O O O O O O O O Si O Si O Si O O O O O Si O O O O O Hf O Hf Hf Hf Hf O O O O Hf O O Hf O O Hf O O Hf O O Hf O O O Hf O O O O Hf O Hf Hf O O O Hf O Hf O Hf O Hf O O Hf O O O O O O O O O O Hf Hf O Hf O Hf O O Hf O O O Pm O O O O O O O Pm Pm Pm O O Pm Pm Pm Pm O", "tags": "00010110010111000001011011011100011010101001101101001010110000110101000111112111221121212222221222112111212122122211121211122221211211212212211211111111111111111111", "positions_angstrom": [[5.747, 2.725, 7.459], [1.735, 3.892, 5.49], [0.318, 4.396, 7.637], [6.32, 3.008, 8.921], [6.294, 5.914, 7.319], [3.562, 3.827, 10.399], [0.386, 1.618, 13.161], [0.259, 4.372, 6.009], [9.318, 0.576, 5.229], [6.747, 7.829, 11.831], [5.131, 6.697, 5.223], [10.466, 8.457, 11.592], [1.021, 4.888, 9.115], [2.47, 0.117, 12.774], [8.843, 1.992, 5.889], [10.344, 5.91, 5.606], [7.461, 5.685, 8.421], [9.013, 8.357, 5.868], [1.593, 8.544, 7.593], [6.348, 9.157, 10.932], [6.5, 4.325, 5.268], [5.612, 8.782, 9.553], [1.158, 7.634, 12.297], [5.953, 2.95, 5.87], [1.521, 8.041, 9.129], [3.82, 4.907, 11.593], [3.918, 0.04, 8.455], [0.295, 4.446, 10.474], [7.815, 6.663, 11.354], [4.22, 8.928, 8.798], [9.634, 3.344, 5.399], [9.035, 6.769, 6.07], [1.346, 0.962, 8.261], [1.756, 1.069, 13.905], [5.147, 3.531, 9.9], [6.416, 5.857, 5.69], [0.538, 8.951, 10.084], [2.049, 9.017, 6.11], [8.168, 1.657, 11.791], [10.226, 0.905, 8.292], [7.33, 6.419, 9.829], [4.352, 7.884, 7.562], [3.193, 3.701, 6.218], [1.044, 6.533, 9.078], [3.815, 5.247, 13.228], [0.735, 9.336, 5.253], [2.998, 8.391, 9.727], [2.627, 4.498, 9.223], [9.304, 1.963, 7.458], [8.116, 0.926, 10.386], [8.743, 6.346, 7.643], [9.842, 10.011, 7.565], [2.885, 2.438, 10.798], [4.4, 3.028, 5.305], [5.35, 10.118, 11.732], [3.531, 5.275, 6.699], [1.637, 8.574, 19.504], [7.025, 1.662, 9.46], [7.236, 1.981, 5.554], [2.794, 10.474, 6.218], [9.833, 9.723, 5.965], [7.792, 6.409, 5.115], [5.596, 10.54, 13.325], [9.978, 9.814, 12.273], [3.943, 6.858, 6.326], [9.685, 1.02, 9.804], [7.516, 4.09, 8.738], [9.324, 7.29, 11.393], [2.828, 7.73, 5.512], [3.059, 2.506, 7.34], [2.815, 0.906, 7.57], [7.738, 9.866, 10.462], [9.131, 0.899, 18.61], [2.944, 9.016, 16.746], [4.172, 6.806, 13.563], [1.794, 3.363, 19.478], [0.05, 5.94, 22.766], [5.378, 1.616, 13.48], [8.924, 0.736, 13.602], [1.943, 0.304, 16.997], [1.8, 8.604, 21.661], [7.048, 5.94, 22.766], [0.595, 2.064, 16.6], [8.315, 2.932, 17.27], [7.05, 7.193, 21.182], [5.261, 7.141, 16.562], [8.799, 8.604, 21.664], [6.179, 1.138, 16.658], [7.047, 4.469, 21.378], [5.296, 3.353, 21.668], [0.048, 9.719, 21.378], [8.797, 4.792, 23.193], [7.05, 0.688, 22.772], [7.047, 1.942, 21.19], [9.607, 6.908, 17.591], [0.049, 0.687, 22.772], [5.303, 10.041, 23.193], [1.799, 4.79, 23.196], [9.582, 8.312, 16.076], [1.256, 0.976, 18.896], [7.051, 9.721, 21.375], [3.587, 10.571, 18.735], [7.012, 3.761, 18.699], [7.688, 9.13, 17.263], [5.294, 1.985, 23.144], [3.218, 4.633, 16.199], [1.797, 7.233, 23.134], [-0.079, 2.651, 18.494], [5.298, 7.235, 23.136], [3.547, 5.94, 22.764], [8.005, 0.762, 16.86], [3.545, 4.467, 21.376], [8.797, 10.039, 23.196], [8.8, 1.983, 23.144], [1.456, 3.75, 15.678], [0.28, 9.522, 17.345], [3.383, 2.022, 19.109], [1.796, 1.98, 23.147], [4.492, 5.564, 17.317], [5.296, 4.794, 23.19], [3.533, 8.56, 18.58], [7.109, 5.76, 18.484], [5.146, 3.176, 19.424], [1.796, 3.35, 21.671], [0.048, 7.192, 21.181], [3.549, 7.193, 21.181], [1.801, 10.038, 23.191], [-0.136, 4.473, 14.697], [8.801, 7.233, 23.138], [8.203, 7.044, 15.194], [3.178, 2.025, 17.111], [0.048, 1.94, 21.189], [0.379, 4.476, 17.421], [5.446, 8.372, 19.336], [8.797, 3.352, 21.67], [-0.096, 9.96, 19.209], [3.546, 1.941, 21.189], [5.301, 8.604, 21.662], [9.112, 10.337, 15.369], [3.551, 0.687, 22.771], [3.553, 9.72, 21.378], [8.902, 3.623, 19.571], [7.268, 7.787, 18.717], [0.049, 4.467, 21.379], [0.544, 7.609, 15.038], [3.057, 6.489, 18.414], [1.352, 0.923, 11.076], [1.495, 10.464, 15.047], [8.873, 8.636, 19.606], [2.528, 2.332, 14.528], [7.156, 10.083, 13.57], [5.878, 4.103, 16.964], [8.058, 2.356, 14.338], [4.718, 9.571, 14.276], [0.822, 6.2, 19.023], [0.305, 5.448, 12.656], [4.787, 2.574, 15.588], [5.038, 4.352, 13.87], [7.863, 5.376, 12.286], [8.871, 5.074, 16.292], [6.133, 7.764, 14.585], [6.81, 3.332, 12.794], [2.491, 8.447, 14.23], [2.274, 4.95, 13.693]]}, "notes_on_the_results": {"known_limit": "Where our DFT code holds a lanthanide's 4f shell in the core, it uses pslibrary's PAW files with an added f projector. That projector was set by agreement with VASP, so a repeat in VASP isn't wholly independent. "}, "run_times": ["melt and quench of 2 cells with the learned potential PET-MAD, 64 runs (164 atoms): 2,072 to 5,028 s each on 4 vCPUs (AMD EPYC, Intel Xeon).", "r²SCAN relaxation in our DFT code, 128 runs (164 atoms): 156 to 1,005 s each on 16 vCPUs (AMD EPYC, Intel Xeon).", "HSE06 single point in our DFT code, 4 runs (164 atoms): 430 to 716 s each on 16 vCPUs (AMD EPYC, Intel Xeon)."]}